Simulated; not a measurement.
{"formula": "C17H15BrO", "space_group": "P2_1", "property": "Bader charges", "method": {"name": "r²SCAN+rVV10, with Bader's analysis of the density", "program": "our DFT code", "known_error": "In our tests on over 100 crystals, our DFT code's and VASP's mean charges of an element differed by 0.01 e in the median, and by about 0.3 e at most, in perchlorates, where our DFT code's match a calculation with all the electrons."}, "notes": ["Sites are numbered by element in the order of the structure's list, and are given only where an element's atoms differ by 0.05 e or more.", "A Bader charge is not an oxidation state: in a salt it's usually smaller, and in an alloy it also counts how the atoms share the space.", "Our own script averages the atoms' charges, and gives any maximum of the density on a bond between two like atoms of a non-metal or metalloid to those atoms.", "The remaining notes are on the crystal's structure and ground state.", "In a crystal of molecules, the gap in r²SCAN+rVV10 was typically 35 to 45% narrower than by G₀W₀ in our tests."], "structure": {"cell": {"a": 9.942, "b": 4.87, "c": 14.456, "beta": 102.69}, "sites": [["C", "2a", -0.0058, -0.0181, 0.2974], ["C", "2a", 0.0483, 0.8875, 0.1368], ["C", "2a", 0.0785, 0.0218, 0.2241], ["C", "2a", 0.0933, 0.739, 0.6941], ["C", "2a", 0.1252, 0.9351, 0.0686], ["C", "2a", 0.1553, 0.741, 0.6061], ["C", "2a", 0.1889, 0.2057, 0.242], ["C", "2a", 0.2083, 0.7648, 0.7805], ["C", "2a", 0.2326, 0.1228, 0.0885], ["C", "2a", 0.2661, 0.2585, 0.1749], ["C", "2a", 0.2686, 0.5337, 0.6126], ["C", "2a", 0.2908, 0.3898, 0.5345], ["C", "2a", 0.3315, 0.6495, 0.7828], ["C", "2a", 0.359, 0.5, 0.7016], ["C", "2a", 0.4012, 0.208, 0.5436], ["C", "2a", 0.4705, 0.3204, 0.7095], ["C", "2a", 0.491, 0.1739, 0.6312], ["H", "2a", 0.037, 0.2434, 0.8788], ["H", "2a", 0.0089, 0.8821, 0.5039], ["H", "2a", 0.0244, 0.9163, 0.6882], ["H", "2a", 0.0629, 0.9415, 0.3663], ["H", "2a", 0.075, 0.3067, 0.7208], ["H", "2a", 0.1011, 0.8268, 0.0014], ["H", "2a", 0.1881, 0.8626, 0.8434], ["H", "2a", 0.2025, 0.945, 0.6043], ["H", "2a", 0.2148, 0.3111, 0.3097], ["H", "2a", 0.2207, 0.4204, 0.4665], ["H", "2a", 0.3517, 0.401, 0.1896], ["H", "2a", 0.4117, 0.6556, 0.8473], ["H", "2a", 0.4175, 0.0939, 0.4825], ["H", "2a", 0.4232, 0.5323, 0.3619], ["H", "2a", 0.4595, 0.7968, 0.2219], ["O", "2a", 0.0545, 0.7037, 0.5207], ["Br", "2a", 0.3378, 0.2013, -0.0035]], "relaxed_in": "r²SCAN+rVV10", "starting_structure": "a measured one from the Crystallography Open Database"}, "values": {"mean_charges_e": {"C": 0.0, "H": 0.08, "O": -1.21, "Br": -0.1}, "charges_of_unlike_sites_e": {"C1": 0.01, "C2": -0.03, "C3": -0.01, "C4": 0.05, "C5": 0.0, "C6": 0.53, "C7": -0.04, "C8": -0.07, "C9": -0.13, "C10": 0.01, "C11": -0.04, "C12": -0.04, "C13": -0.05, "C14": -0.02, "C15": -0.04, "C16": -0.04, "C17": -0.04, "H1": 0.05, "H2": 0.64, "H3": 0.01, "H4": 0.04, "H5": 0.02, "H6": 0.07, "H7": 0.05, "H8": 0.05, "H9": 0.03, "H10": 0.04, "H11": 0.07, "H12": 0.06, "H13": 0.06, "H14": 0.04, "H15": 0.04}, "mean_basin_volumes_Å3": {"C": 10.7, "H": 6.5, "O": 15.0, "Br": 39.0}}, "ground_state": {"method": "r²SCAN+rVV10", "program": "our DFT code", "energy_above_hull_meV_per_atom": 177, "magnetic_order": "none"}, "notes_on_the_results": {"notes": ["The basins leave out 2% of the cell, where the density is under 0.001 electrons per bohr³.", "The remaining notes are on the crystal's structure and ground state.", "Its volume ends 6% smaller than in the measured structure from which it began. The calculation leaves out thermal and zero-point expansion."]}, "run_times": {"this_property": ["Our DFT code, r²SCAN+rVV10 single point with Bader charges (68 atoms, 60 k-points): 92 s on 16 vCPUs (Intel Xeon)."]}}